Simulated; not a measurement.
{"formula": "Zn3(VO)2(PO4)4", "space_group": "Fmm2", "property": "band gap", "method": {"name": "HSE06, without phonons or spin–orbit coupling, but for the values that name the coupling", "program": "dft", "known_error": "In our tests on 25 oxides of early transition metals to which it gave 2 to 4 eV, HSE06 missed the measured gap, mostly an edge of absorption, by 0.4 eV on average, and was usually too wide."}, "notes": ["Coordinates of k are in the reciprocal axes of the conventional cell."], "structure": {"cell": {"a": 12.156, "b": 12.318, "c": 9.282}, "sites": [["Zn", "4a", 0, 0, 0], ["Zn", "8c", 0, 0.119, 0.3936], ["V", "8b", 0.25, 0.25, 0.2121], ["P", "8c", 0, 0.1889, 0.7412], ["P", "8d", 0.1953, 0, 0.2383], ["O", "8b", 0.25, 0.25, 0.0437], ["O", "8c", 0, 0.1161, 0.8673], ["O", "8c", 0, 0.1416, 0.5935], ["O", "8d", 0.1109, 0, 0.3637], ["O", "8d", 0.1398, 0, 0.0939], ["O", "16e", 0.0985, 0.2274, 0.2623], ["O", "16e", 0.2318, 0.1027, 0.7586]], "relaxed_in": "r²SCAN", "starting_structure": "a calculated one from the Alexandria database"}, "values": {"band_gap_eV": 3.1, "gap_type": "indirect", "valence_top_at": "Γ", "conduction_bottom_at": "zone-boundary point k = (0, 0, 1)", "least_direct_gap_eV": 3.15, "least_direct_gap_at": "Γ", "band_gap_with_spin_orbit_eV": 3.1}, "ground_state": {"method": "r²SCAN", "program": "dft", "energy_above_hull_meV_per_atom": 48, "band_gap_eV": 1.73, "magnetic_order": "none"}, "notes_on_the_results": {"notes": ["Spin–orbit coupling doesn't change the gap in r²SCAN on this structure, and so is taken not to change HSE06's."]}, "run_times": {"this_property": ["HSE06 single point with band energies (27 atoms, 3×3×3 k-mesh, bands at 4 k-points): 36 s on 16 vCPUs (AMD EPYC).", "r²SCAN+SOC single point with band energies (27 atoms, 3×3×3 k-mesh, with a search for the band edges over many further k-points): 73 s on 16 vCPUs (AMD EPYC).", "Together these used 29 vCPU-minutes.", "Of these, the runs added for a study of the band edges with spin–orbit coupling (methods run: r²SCAN+SOC) used 19 vCPU-minutes.", "A calculation may also rest on runs that weren't added for it."]}}